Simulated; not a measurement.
{"subject": "A step of wet etching: the Sb–O bond of Sb(OH)₂–OSb(OH)₂, attacked in water by HF₂⁻, with 3 further water molecules", "context": "The cluster is a free molecule that stands for one site of the native oxide of a III–V compound of Sb, with no lattice to hold it. The etchant is met in buffered and dilute HF. Clusters and etchants are crossed systematically, so this needn't be a workable etch, and one step's rate isn't a film's etch rate.", "cluster_smiles": "[OH][Sb]([OH])[O:2][Sb:1]([OH])[OH]", "etchant_smiles": "[F-:3].F", "numbered_atoms": "1 is the centre, 2 leaves it, and 3 or an atom like it attacks. Protons on N, O, S and halogens are free to move, so the names are of the starting forms.", "total_charge": -1, "method": {"search": "A learned potential (OrbMol-v2), with a correction for the solvent that we fitted to DFT, searched at random for the complexes, intermediates and saddles, with protons passing directly or by way of the other molecules. It kept only paths on which the named etchant breaks the named bond, though a water may bind the centre too, and which leave the cluster's other bonds whole. So an attack by another of the molecules, on another bond or on a capping group may be faster. Most of that search ran on a quicker network that we taught to copy the potential, which then refined the lowest. All structures are closed shells, so no path by way of radicals, or of the solid's own electrons and holes, was searched.", "structures_and_vibrations": "B3LYP-D4 in PySCF, in a C-PCM continuum of water with SMD's radii (but at least 2 Å for metals), then converged the lowest candidates, followed each saddle downhill to both its ends by relaxations in short steps, and gave the vibrations, by differences of its forces. Its basis is def2-SVP on H to F, and def2-TZVP on heavier atoms without the main groups' f functions, with diffuse functions on N, chalcogens and halogens. Every structure, vibration and energy here is from DFT or beyond. ", "energies": "Final energies are single points by PySCF, in the def2-TZVPD basis with density fitting, in SMD's continuum of water at 25 °C, with SMD18's radii for Br and I and at least 2 Å for each metal. Elements past Kr have def2's scalar-relativistic core potentials, and there is no other relativity, no spin–orbit coupling and no counterpoise correction. The second continuum is C-PCM, with 1.2 times the van der Waals radii (1.32 Å for H, and at least 2.4 Å for metals) and no surface tensions. The values in a vacuum are on the same structures. There most ions with two or more negative charges don't bind their last electrons, which only the basis holds in. CCSD(T) is a composite estimate of its basis limit in a vacuum, with ωB97M-V's solvation energy added: Hartree–Fock in quadruple zeta, MP2's correlation extrapolated from triple and quadruple zeta (both by PySCF), and Psi4's DLPNO-CCSD(T) less its local MP2 in triple zeta, with its normal cut-offs, but for a tight one on pairs and looser ones on triples. The bases are jun-cc-pV(n+d)Z for H, B to F and Al to Cl, cc-pwCVnZ for the d block, and aug-cc-pwCVnZ less its highest diffuse shell for the heavier p block, with core potentials from Cu on. The d block's outer cores and the heavier p block's d shells are correlated, and other cores are frozen. On 14 small reactions of ours, the local approximation was 0.014 eV (0.6% of their mean size) from canonical CCSD(T) on average, and at most 0.04 eV (3%), and bound every complex a little too weakly.", "charges_and_bond_orders": "Charges, Wiberg's bond orders (both in intrinsic atomic orbitals) and frontier levels are ωB97M-V's in SMD. Atoms are numbered by their lines in that point's own structure, and angles are in degrees.", "free_energies": "A free energy adds to each method's energy the zero-point and thermal terms of a rigid rotor and harmonic oscillator, with Grimme's free-rotor entropy for soft modes, at 1 mol/L. Each state is the lowest arrangement that was found for it, with no symmetry number or entropy of conformers, so values are for one bond. Changes of conformer and of hydrogen bonds, the moves of protons away from an intermediate's centre or within the reactants' and products' complexes, and a metal's uptake of water are all taken to be fast.", "barriers_and_rates": "The barrier is the largest rise in free energy along the path, from the separate reactants, their complex, or any intermediate that is reached before that rise's top. B3LYP-D4, with estimated thermal terms, judges which minima off the path are so reached. But where such a minimum seemed deep enough to raise the barrier, and its way in lay within about 30 kJ/mol of that top, ωB97M-V at 25 °C settles it for all methods. Every method's barrier is along the path that is lowest by ωB97M-V, which needn't be its own lowest. Rates are Eyring's, with no tunnelling or recrossing. The continuum is that of pure water at 25 °C at every temperature, which is a rough stand-in for a hot or concentrated bath, and its own entropy is counted in the energy. Bringing molecules together costs a gas's entropy here, so a barrier from the separate reactants probably grows too fast with temperature, by roughly 15 kJ/mol in 100 K, and these rates give no reliable activation energy."}, "known_errors": "These calculations missed their check against measurements, in every method. On 31 measured rates of molecules in water, ωB97M-V's barriers are 13 kJ/mol (17%) off on average, which is over a hundredfold in rate. It orders 49 of 53 clearly different pairs of molecules' rates rightly, but its differences are about as far off as the measured ones are large. Against 19 etch rates of Si, Ge and their compounds, each taken as one site's barrier, it's 27 kJ/mol (30%) off, and orders only 16 of 21 clear pairs rightly, so it doesn't predict selectivities. Its 22 activation energies are 30 kJ/mol (51%) too low on average. No molecule tested an oxidation, fluoride's attack on Si, or any bond of Si or Ge but Si–O, and nothing tested HfO₂, ZrO₂, a low-k film or any III–V compound but AlN. In our own tests, three new searches in place of the one, with an earlier and less thorough way of following them up, moved 102 barriers by 4 kJ/mol (6%) on average, 13 of them by over 10, and by at most 26. Converging and vibrating the structures again in a triple-zeta basis on every atom moved 21 smaller cases' barriers by 1.2 kJ/mol (1.4%) on average, and by at most 4. The forces leave out the grid's response. Adding it, on a finer grid, moved 34 structures' free energies by 0.3 kJ/mol on average (0.4% of a typical barrier), and by at most 3.", "separate_reactants": {"about": "The zero of every level is the cluster alone at 1 mol/L, and the etchant together with its waters at 1 mol/L, each in the continuum. The etchant's waters are arranged as in a further search, for forms with fewer hydrogen bonds, whose softer vibrations lower the free energy. ", "cluster": {"centre": "Sb5", "centre's_charge": 1.59, "centre's_neighbours": [{"atoms": "Sb5–O4", "group": "O(Sb), which leaves", "length_ang": 2.007, "bond_order": 0.71, "charge": -1.02, "hydrogen_bonds_accepted": 0}, {"atoms": "Sb5–O6", "group": "OH", "length_ang": 2.016, "bond_order": 0.71, "charge": -0.96, "hydrogen_bonds_accepted": 0, "angle_from_the_leaving_atom": 95}, {"atoms": "Sb5–O7", "group": "OH", "length_ang": 2.015, "bond_order": 0.71, "charge": -0.96, "hydrogen_bonds_accepted": 0, "angle_from_the_leaving_atom": 95}], "highest_filled_eV": -9.586, "lowest_empty_eV": 0.542}, "etchant_with_its_waters": {"molecules": "HF₂⁻ + 3 H₂O", "highest_filled_eV": -11.33, "imaginary_modes_counted_as_real_per_cm": ["52i"]}}, "mechanism": "associative: the centre takes a new group, and the bond breaks afterwards", "lowest_path_found": [{"point": "the reactants' complex", "molecules": "Sb₂H₄O₅ + HF₂⁻ + 3 H₂O", "free_energy_at_25_C_kJ_per_mol": {"ωB97M-V": 23.6, "PBE0-D3(BJ)": 16.7, "r²SCAN-D4": 10.2, "LC-ωPBE-D3(BJ)": 26.9, "ωB97M-V in C-PCM": 17.9}, "energy_without_thermal_terms_by_ωB97M-V_kJ_per_mol": -60.4, "centre": "Sb5", "centre's_charge": 1.6, "centre's_neighbours": [{"atoms": "Sb5–O4", "group": "O(Sb), which leaves", "length_ang": 2.009, "bond_order": 0.69, "charge": -1.0, "hydrogen_bonds_accepted": 1}, {"atoms": "Sb5–O6", "group": "OH", "length_ang": 2.019, "bond_order": 0.7, "charge": -0.91, "hydrogen_bonds_accepted": 1, "angle_from_the_leaving_atom": 95}, {"atoms": "Sb5–O7", "group": "OH", "length_ang": 2.01, "bond_order": 0.71, "charge": -0.9, "hydrogen_bonds_accepted": 1, "angle_from_the_leaving_atom": 96}]}, {"point": "saddle 1", "what": "Between the two ends of its descents, Sb5–F8 forms and H17 moves from F8 to F9.", "unstable_mode_per_cm": "60i", "that_mode_mostly_changes": ["Sb5–F8"], "free_energy_at_25_C_kJ_per_mol": {"ωB97M-V": 40.8, "PBE0-D3(BJ)": 35.3, "r²SCAN-D4": 30.1, "LC-ωPBE-D3(BJ)": 42.3, "ωB97M-V in C-PCM": 33.6}, "energy_without_thermal_terms_by_ωB97M-V_kJ_per_mol": -38.6, "centre": "Sb5", "centre's_charge": 1.61, "centre's_neighbours": [{"atoms": "Sb5–O4", "group": "O(Sb), which leaves", "length_ang": 1.996, "bond_order": 0.72, "charge": -0.99, "hydrogen_bonds_accepted": 1}, {"atoms": "Sb5–O6", "group": "OH", "length_ang": 2.039, "bond_order": 0.66, "charge": -0.88, "hydrogen_bonds_accepted": 2, "angle_from_the_leaving_atom": 92}, {"atoms": "Sb5–O7", "group": "OH", "length_ang": 2.031, "bond_order": 0.68, "charge": -0.9, "hydrogen_bonds_accepted": 1, "angle_from_the_leaving_atom": 91}, {"atoms": "Sb5–F8", "group": "FH", "length_ang": 3.062, "bond_order": 0.04, "charge": -0.65, "hydrogen_bonds_accepted": 1, "angle_from_the_leaving_atom": 151}], "other_changing_bonds": [{"atoms": "F8–H17", "length_ang": 1.139, "bond_order": 0.41}, {"atoms": "F9–H17", "length_ang": 1.147, "bond_order": 0.41}]}, {"point": "intermediate 1", "what": "an adduct", "molecules": "Sb₂H₄O₅F⁻ + HF + 3 H₂O", "free_energy_at_25_C_kJ_per_mol": {"ωB97M-V": 32.0, "PBE0-D3(BJ)": 30.0, "r²SCAN-D4": 20.0, "LC-ωPBE-D3(BJ)": 35.5, "ωB97M-V in C-PCM": 27.7}, "energy_without_thermal_terms_by_ωB97M-V_kJ_per_mol": -47.0, "centre": "Sb5", "centre's_charge": 1.6, "centre's_neighbours": [{"atoms": "Sb5–O4", "group": "O(Sb), which leaves", "length_ang": 2.05, "bond_order": 0.62, "charge": -0.94, "hydrogen_bonds_accepted": 1}, {"atoms": "Sb5–O6", "group": "OH", "length_ang": 2.017, "bond_order": 0.71, "charge": -0.89, "hydrogen_bonds_accepted": 1, "angle_from_the_leaving_atom": 96}, {"atoms": "Sb5–O7", "group": "OH", "length_ang": 2.069, "bond_order": 0.61, "charge": -0.92, "hydrogen_bonds_accepted": 1, "angle_from_the_leaving_atom": 90}, {"atoms": "Sb5–F8", "group": "F", "length_ang": 2.469, "bond_order": 0.18, "charge": -0.66, "hydrogen_bonds_accepted": 3, "angle_from_the_leaving_atom": 81}]}, {"point": "saddle 2", "what": "Between the two ends of its descents, H22 moves from F9 to O12 and H23 moves from O12 to O4.", "unstable_mode_per_cm": "671i", "that_mode_mostly_changes": ["O4–H23", "O12–H23", "F9–H22"], "free_energy_at_25_C_kJ_per_mol": {"ωB97M-V": 44.3, "PBE0-D3(BJ)": 33.4, "r²SCAN-D4": 23.0, "LC-ωPBE-D3(BJ)": 40.6, "ωB97M-V in C-PCM": 26.8}, "energy_without_thermal_terms_by_ωB97M-V_kJ_per_mol": -26.7, "centre": "Sb5", "centre's_charge": 1.61, "centre's_neighbours": [{"atoms": "Sb5–O4", "group": "O(Sb), which leaves", "length_ang": 2.17, "bond_order": 0.46, "charge": -0.95, "hydrogen_bonds_accepted": 1}, {"atoms": "Sb5–O6", "group": "OH", "length_ang": 2.036, "bond_order": 0.66, "charge": -0.89, "hydrogen_bonds_accepted": 1, "angle_from_the_leaving_atom": 84}, {"atoms": "Sb5–O7", "group": "OH", "length_ang": 2.053, "bond_order": 0.61, "charge": -0.86, "hydrogen_bonds_accepted": 2, "angle_from_the_leaving_atom": 84}, {"atoms": "Sb5–F8", "group": "F", "length_ang": 2.138, "bond_order": 0.38, "charge": -0.74, "hydrogen_bonds_accepted": 0, "angle_from_the_leaving_atom": 159}], "other_changing_bonds": [{"atoms": "O4–H23", "length_ang": 1.278, "bond_order": 0.36}, {"atoms": "F9–H22", "length_ang": 1.249, "bond_order": 0.32}, {"atoms": "O12–H22", "length_ang": 1.117, "bond_order": 0.52}, {"atoms": "O12–H23", "length_ang": 1.15, "bond_order": 0.48}]}, {"point": "intermediate 2", "what": "an adduct", "molecules": "Sb₂H₅O₅F + F⁻ + 3 H₂O", "free_energy_at_25_C_kJ_per_mol": {"ωB97M-V": 27.8, "PBE0-D3(BJ)": 23.1, "r²SCAN-D4": 12.2, "LC-ωPBE-D3(BJ)": 30.8, "ωB97M-V in C-PCM": 13.7}, "energy_without_thermal_terms_by_ωB97M-V_kJ_per_mol": -62.3, "centre": "Sb5", "centre's_charge": 1.64, "centre's_neighbours": [{"atoms": "Sb5–O4", "group": "OH(Sb), which leaves", "length_ang": 2.331, "bond_order": 0.3, "charge": -0.88, "hydrogen_bonds_accepted": 0}, {"atoms": "Sb5–O6", "group": "OH", "length_ang": 2.049, "bond_order": 0.63, "charge": -0.86, "hydrogen_bonds_accepted": 2, "angle_from_the_leaving_atom": 81}, {"atoms": "Sb5–O7", "group": "OH", "length_ang": 2.004, "bond_order": 0.73, "charge": -0.95, "hydrogen_bonds_accepted": 0, "angle_from_the_leaving_atom": 86}, {"atoms": "Sb5–F8", "group": "F", "length_ang": 2.086, "bond_order": 0.43, "charge": -0.72, "hydrogen_bonds_accepted": 0, "angle_from_the_leaving_atom": 164}]}, {"point": "held point 1", "what": "No lower saddle was found for this part, in which Sb5–O4 breaks. In its place this is the structure relaxed with O4–Sb5 held apart, from which DFT falls to the bonded side when it's let go.", "force_left_on_that_bond_eV_per_ang": 0.05, "free_energy_at_25_C_kJ_per_mol": {"ωB97M-V": 28.4, "PBE0-D3(BJ)": 24.1, "r²SCAN-D4": 15.3, "LC-ωPBE-D3(BJ)": 31.6, "ωB97M-V in C-PCM": 25.3}, "energy_without_thermal_terms_by_ωB97M-V_kJ_per_mol": -50.7, "centre": "Sb5", "centre's_charge": 1.68, "centre's_neighbours": [{"atoms": "Sb5–O4", "group": "OH(Sb), which leaves", "length_ang": 3.648, "bond_order": 0, "charge": -0.94, "hydrogen_bonds_accepted": 0}, {"atoms": "Sb5–O6", "group": "OH", "length_ang": 1.99, "bond_order": 0.76, "charge": -0.95, "hydrogen_bonds_accepted": 0, "angle_from_the_leaving_atom": 77}, {"atoms": "Sb5–O7", "group": "OH", "length_ang": 1.996, "bond_order": 0.74, "charge": -0.91, "hydrogen_bonds_accepted": 1, "angle_from_the_leaving_atom": 79}, {"atoms": "Sb5–F8", "group": "F", "length_ang": 2.009, "bond_order": 0.52, "charge": -0.67, "hydrogen_bonds_accepted": 0, "angle_from_the_leaving_atom": 163}]}, {"point": "the products' complex", "molecules": "SbH₂O₂F₂⁻ + SbH₃O₃ + 3 H₂O", "free_energy_at_25_C_kJ_per_mol": {"ωB97M-V": 3.1, "PBE0-D3(BJ)": 5.4, "r²SCAN-D4": -9.6, "LC-ωPBE-D3(BJ)": 10.7, "ωB97M-V in C-PCM": -13.2}, "energy_without_thermal_terms_by_ωB97M-V_kJ_per_mol": -83.4, "centre": "Sb5", "centre's_charge": 1.64, "centre's_neighbours": [{"atoms": "Sb5–O4", "group": "OH(Sb), which leaves", "length_ang": 4.345, "bond_order": 0, "charge": -0.95, "hydrogen_bonds_accepted": 0}, {"atoms": "Sb5–O6", "group": "OH", "length_ang": 2.039, "bond_order": 0.65, "charge": -0.89, "hydrogen_bonds_accepted": 1}, {"atoms": "Sb5–O7", "group": "OH", "length_ang": 2.015, "bond_order": 0.69, "charge": -0.91, "hydrogen_bonds_accepted": 1}, {"atoms": "Sb5–F8", "group": "F", "length_ang": 2.145, "bond_order": 0.37, "charge": -0.69, "hydrogen_bonds_accepted": 1}, {"atoms": "Sb5–F9", "group": "F", "length_ang": 2.14, "bond_order": 0.37, "charge": -0.68, "hydrogen_bonds_accepted": 1}]}], "barrier": {"at_25_C_kJ_per_mol": {"ωB97M-V": 44.3, "PBE0-D3(BJ)": 35.3, "r²SCAN-D4": 30.1, "LC-ωPBE-D3(BJ)": 42.3, "ωB97M-V in C-PCM": 33.6}, "range_over_the_methods_kJ_per_mol": 14.2, "that_range_as_percent_of_ωB97M-V's_barrier": 32, "by_ωB97M-V_it_runs": "from the separate reactants to saddle 2", "its_parts_by_ωB97M-V_kJ_per_mol": {"energy_in_a_vacuum": -110.4, "the_continuum": 83.6, "zero_point_energy": 3.7, "thermal_enthalpy": -7.9, "minus_T_times_entropy": 75.2}, "the_same_rise_by_the_structures'_B3LYP-D4_kJ_per_mol": 27.5}, "rates": [{"celsius": 25, "barrier_by_ωB97M-V_kJ_per_mol": 44.3, "log10_of_the_rate_per_second_with_1_mol_per_L_of_etchant": {"ωB97M-V": 5.0, "PBE0-D3(BJ)": 6.6, "r²SCAN-D4": 7.5, "LC-ωPBE-D3(BJ)": 5.4, "ωB97M-V in C-PCM": 6.9}, "log10_of_the_dilute_rate_constant_from_the_separate_reactants_by_ωB97M-V_L_per_mol_s": 5.0}, {"celsius": 80, "barrier_by_ωB97M-V_kJ_per_mol": 57.8, "log10_of_the_rate_per_second_with_1_mol_per_L_of_etchant": {"ωB97M-V": 4.3, "PBE0-D3(BJ)": 5.7, "r²SCAN-D4": 6.4, "LC-ωPBE-D3(BJ)": 4.6, "ωB97M-V in C-PCM": 5.9}}], "another_path": {"mechanism": "associative: the centre takes a new group, and the bond breaks afterwards", "points": ["the reactants' complex", "saddle 1", "intermediate 1", "saddle 2", "intermediate 2", {"point": "held point 2", "what": "No lower saddle was found for this part, in which Sb5–F9 forms. In its place this is the structure relaxed with Sb5–F9 held apart, from which DFT falls to the bonded side when it's let go.", "force_left_on_that_bond_eV_per_ang": 0.02, "free_energy_at_25_C_kJ_per_mol": {"ωB97M-V": 37.9, "PBE0-D3(BJ)": 33.4, "r²SCAN-D4": 24.8, "LC-ωPBE-D3(BJ)": 40.7, "ωB97M-V in C-PCM": 22.8}, "energy_without_thermal_terms_by_ωB97M-V_kJ_per_mol": -51.3, "centre": "Sb5", "centre's_charge": 1.64, "centre's_neighbours": [{"atoms": "Sb5–O4", "group": "OH(Sb), which leaves", "length_ang": 2.413, "bond_order": 0.27, "charge": -0.88, "hydrogen_bonds_accepted": 0}, {"atoms": "Sb5–O6", "group": "OH", "length_ang": 2.025, "bond_order": 0.67, "charge": -0.88, "hydrogen_bonds_accepted": 1, "angle_from_the_leaving_atom": 80}, {"atoms": "Sb5–O7", "group": "OH", "length_ang": 2.016, "bond_order": 0.7, "charge": -0.91, "hydrogen_bonds_accepted": 1, "angle_from_the_leaving_atom": 88}, {"atoms": "Sb5–F8", "group": "F", "length_ang": 2.077, "bond_order": 0.44, "charge": -0.71, "hydrogen_bonds_accepted": 0, "angle_from_the_leaving_atom": 165}, {"atoms": "Sb5–F9", "group": "F", "length_ang": 3.559, "bond_order": 0, "charge": -0.75, "hydrogen_bonds_accepted": 2, "angle_from_the_leaving_atom": 82}]}, {"point": "intermediate 3", "what": "an adduct", "molecules": "Sb₂H₅O₅F₂⁻ + 3 H₂O", "free_energy_at_25_C_kJ_per_mol": {"ωB97M-V": 28.9, "PBE0-D3(BJ)": 28.6, "r²SCAN-D4": 14.7, "LC-ωPBE-D3(BJ)": 37.4, "ωB97M-V in C-PCM": 8.9}, "energy_without_thermal_terms_by_ωB97M-V_kJ_per_mol": -60.2, "centre": "Sb5", "centre's_charge": 1.63, "centre's_neighbours": [{"atoms": "Sb5–O4", "group": "OH(Sb), which leaves", "length_ang": 2.589, "bond_order": 0.18, "charge": -0.9, "hydrogen_bonds_accepted": 0}, {"atoms": "Sb5–O6", "group": "OH", "length_ang": 2.093, "bond_order": 0.58, "charge": -0.93, "hydrogen_bonds_accepted": 1, "angle_from_the_leaving_atom": 87}, {"atoms": "Sb5–O7", "group": "OH", "length_ang": 2.022, "bond_order": 0.68, "charge": -0.89, "hydrogen_bonds_accepted": 1, "angle_from_the_leaving_atom": 85}, {"atoms": "Sb5–F8", "group": "F", "length_ang": 2.068, "bond_order": 0.46, "charge": -0.71, "hydrogen_bonds_accepted": 0, "angle_from_the_leaving_atom": 173}, {"atoms": "Sb5–F9", "group": "F", "length_ang": 2.425, "bond_order": 0.21, "charge": -0.7, "hydrogen_bonds_accepted": 2, "angle_from_the_leaving_atom": 90}]}, {"point": "held point 3", "what": "No lower saddle was found for this part, in which Sb5–O4 breaks. In its place this is the structure relaxed with O4–Sb5 held apart, from which DFT falls to the bonded side when it's let go.", "force_left_on_that_bond_eV_per_ang": 0.09, "free_energy_at_25_C_kJ_per_mol": {"ωB97M-V": 26.8, "PBE0-D3(BJ)": 28.0, "r²SCAN-D4": 15.4, "LC-ωPBE-D3(BJ)": 34.0, "ωB97M-V in C-PCM": 10.0}, "energy_without_thermal_terms_by_ωB97M-V_kJ_per_mol": -58.7, "note": "By ωB97M-V, with the thermal terms, it lies under a neighbouring minimum, and so is no barrier from that side.", "centre": "Sb5", "centre's_charge": 1.66, "centre's_neighbours": [{"atoms": "Sb5–O4", "group": "OH(Sb), which leaves", "length_ang": 3.647, "bond_order": 0, "charge": -0.96, "hydrogen_bonds_accepted": 0}, {"atoms": "Sb5–O6", "group": "OH", "length_ang": 2.083, "bond_order": 0.59, "charge": -0.93, "hydrogen_bonds_accepted": 1, "angle_from_the_leaving_atom": 88}, {"atoms": "Sb5–O7", "group": "OH", "length_ang": 2.018, "bond_order": 0.68, "charge": -0.89, "hydrogen_bonds_accepted": 1, "angle_from_the_leaving_atom": 87}, {"atoms": "Sb5–F8", "group": "F", "length_ang": 2.013, "bond_order": 0.52, "charge": -0.67, "hydrogen_bonds_accepted": 0, "angle_from_the_leaving_atom": 178}, {"atoms": "Sb5–F9", "group": "F", "length_ang": 2.315, "bond_order": 0.26, "charge": -0.7, "hydrogen_bonds_accepted": 2, "angle_from_the_leaving_atom": 94}]}, "the products' complex"], "barrier_at_25_C_kJ_per_mol": {"ωB97M-V": 44.3, "PBE0-D3(BJ)": 35.3, "r²SCAN-D4": 30.1, "LC-ωPBE-D3(BJ)": 42.3, "ωB97M-V in C-PCM": 33.6}}, "net_reaction": {"about": "That bond's reaction with the neutral reagent, between separate molecules in the continuum with no explicit water, each at 1 mol/L but for water, which is pure. Against eight measured equilibria, ωB97M-V's net reactions are 28 kJ/mol (109%) too favourable for the four in which HF replaces a borate's OH, and 6 (47%) off on average for the rest. Against the NBS tables (Wagman et al., J. Phys. Chem. Ref. Data 11, Suppl. 2, 1982), ωB97M-V in SMD hydrates a lone HF 14 kJ/mol (43%) too weakly, and a water 4 kJ/mol (16%) too strongly, which by itself makes the side with HF too high.", "smiles": "F + [OH][Sb]([OH])[O][Sb]([OH])[OH] >> [OH][Sb]([OH])[F] + [OH][Sb]([OH])[OH]", "free_energy_at_25_C_kJ_per_mol": {"ωB97M-V": -41.8, "PBE0-D3(BJ)": -38.1, "r²SCAN-D4": -45.4, "LC-ωPBE-D3(BJ)": -39.9, "CCSD(T)": -36.3, "ωB97M-V in C-PCM": -29.0}, "energy_without_thermal_terms_by_ωB97M-V_kJ_per_mol": -21.4}, "other_saddles_or_held_points": {"about": "These are the structures' own B3LYP-D4 energies, with no thermal terms, above the reactants' complex. None is on the paths above.", "list": [{"between": ["intermediate 1", "an adduct"], "is_a_saddle": true, "energy_kJ_per_mol": 14.1, "changing_bonds_ang": ["O–H 1.19", "O–H 1.23"]}, {"between": ["intermediate 3", "intermediate 1"], "is_a_saddle": true, "energy_kJ_per_mol": 30.7, "changing_bonds_ang": ["O–H 1.26", "Sb–F 3.21", "F–H 1.38", "O–H 1.05", "O–H 1.18"]}, {"between": ["intermediate 2", "an adduct"], "is_a_saddle": true, "energy_kJ_per_mol": 31.9, "changing_bonds_ang": ["O–H 1.21", "O–H 1.21"]}]}, "starts_in_the_search": 10167, "series": ["M(OH)₂–OM(OH)₂, in which what changes is the element M", "Sb(OH)₂–OSb(OH)₂ with each etchant"], "structures_ang": {"the separate cluster": ["O -0.974 -0.577 1.499", "Sb 0.594 0.703 1.601", "O -0.220 1.801 0.088", "O 1.659 -0.479 0.419", "Sb 1.257 -1.347 -1.345", "O -0.499 -2.141 -0.751", "O 0.483 0.318 -2.175", "H -1.736 -0.275 2.020", "H 0.125 2.710 0.091", "H -0.848 -1.631 0.017", "H 0.157 0.918 -1.462"], "the reactants' complex": ["O -0.823 -0.033 3.565", "Sb -0.507 -1.539 2.270", "O 1.372 -1.003 1.759", "O -1.397 -0.660 0.700", "Sb -2.115 1.188 0.373", "O -0.888 2.084 1.703", "O -1.021 1.550 -1.275", "F 1.744 1.651 1.176", "F 1.696 1.329 -1.085", "O -1.632 -0.296 -3.266", "O 1.901 -1.443 -0.934", "O -0.730 -2.237 -1.454", "H -0.839 0.824 3.078", "H 1.488 -0.030 1.655", "H 0.068 1.971 1.485", "H -0.047 1.434 -1.174", "H 1.753 1.505 0.031", "H -1.332 -1.077 -2.747", "H -1.463 0.441 -2.635", "H 1.880 -0.494 -1.172", "H 1.751 -1.417 0.041", "H 0.234 -2.043 -1.392", "H -1.091 -1.708 -0.703"], "saddle 1": ["O 2.072 2.426 -1.045", "Sb 1.248 2.278 0.779", "O -0.666 2.089 0.146", "O 1.511 0.288 0.951", "Sb 1.240 -1.201 -0.352", "O -0.544 -0.436 -0.974", "O 2.321 -0.218 -1.763", "F 1.237 -2.309 -3.206", "F -0.894 -1.521 -3.431", "O -1.967 1.124 2.442", "O 0.296 -0.283 3.354", "O -2.585 -1.113 0.801", "H 2.152 1.536 -1.467", "H -0.740 1.259 -0.387", "H -0.782 -0.772 -1.873", "H 2.214 -0.734 -2.587", "H 0.172 -1.936 -3.353", "H -1.570 1.552 1.648", "H -1.206 0.657 2.855", "H 0.782 -0.158 2.502", "H 0.078 -1.227 3.380", "H -2.493 -0.370 1.437", "H -1.876 -0.929 0.144"], "intermediate 1": ["O 0.439 -2.524 0.020", "Sb 1.559 -1.285 1.144", "O 2.447 -0.325 -0.375", "O 0.094 0.106 1.324", "Sb -1.312 0.784 -0.005", "O -1.141 -0.745 -1.311", "O -2.726 -0.443 0.878", "F 0.714 1.556 -1.186", "F 0.670 1.836 2.895", "O 1.533 3.363 0.629", "O 0.352 0.325 -3.462", "O -1.891 -2.973 1.570", "H -0.130 -1.979 -0.583", "H 1.844 0.371 -0.738", "H -0.662 -0.469 -2.125", "H -3.204 0.038 1.573", "H 0.415 1.077 2.241", "H 1.249 2.718 -0.059", "H 1.281 2.937 1.469", "H 0.615 0.892 -2.694", "H 1.135 -0.211 -3.659", "H -1.040 -2.977 1.083", "H -2.243 -2.072 1.373"], "saddle 2": ["O 0.678 -1.197 1.860", "Sb 2.179 -0.032 1.166", "O 2.021 1.380 2.584", "O 1.005 0.941 -0.136", "Sb -0.954 1.862 0.018", "O -0.219 2.646 1.747", "O -1.504 0.041 0.790", "F -2.822 2.452 0.874", "F -0.354 -0.596 -3.347", "O -1.528 -1.815 -1.308", "O 0.430 -3.297 0.020", "O 1.504 0.587 -2.485", "H -0.187 -0.784 1.606", "H 1.188 1.892 2.423", "H -0.957 2.987 2.280", "H -2.379 0.127 1.204", "H 2.295 0.031 -2.563", "H -1.564 -1.146 -0.587", "H -1.106 -1.348 -2.073", "H 0.589 -2.634 0.730", "H -0.257 -2.856 -0.531", "H 0.642 0.015 -2.908", "H 1.299 0.746 -1.365"], "intermediate 2": ["O -1.922 -1.957 -0.097", "Sb -1.999 -0.760 -1.704", "O -2.627 0.918 -0.854", "O 0.004 -0.354 -1.475", "Sb 1.901 -1.579 -0.898", "O 1.670 -0.528 0.845", "O 0.645 -3.068 -0.426", "F 3.324 -2.692 0.145", "F -1.579 1.725 1.355", "O 0.807 2.172 -1.933", "O -0.840 -0.680 2.021", "O 0.927 2.152 0.756", "H -1.585 -1.482 0.717", "H -2.189 1.195 0.009", "H 2.385 -0.760 1.462", "H -0.288 -2.766 -0.327", "H 0.083 2.744 -2.228", "H 0.856 2.298 -0.944", "H 0.262 0.573 -1.745", "H -1.153 0.249 1.843", "H 0.078 -0.683 1.664", "H 1.274 1.232 0.810", "H -0.034 2.052 1.004"], "held point 1": ["O -0.511 2.207 0.036", "Sb -0.516 1.926 2.075", "O 1.264 1.036 2.152", "O -1.659 0.306 1.908", "Sb -3.309 -0.348 -1.279", "O -2.660 1.520 -1.498", "O -1.562 -1.271 -1.563", "F -3.769 -0.359 -3.235", "F 1.831 -0.934 0.497", "O 0.663 0.283 -1.538", "O -0.535 -1.996 0.925", "O 4.357 -1.567 0.693", "H -0.239 3.113 -0.189", "H 1.426 0.297 1.503", "H -1.909 1.757 -0.894", "H -0.777 -0.658 -1.657", "H -0.945 -1.887 0.037", "H 0.280 1.036 -1.030", "H 1.173 -0.210 -0.847", "H 0.396 -1.681 0.790", "H -1.207 -0.511 1.562", "H 3.398 -1.312 0.620", "H 4.812 -0.747 0.933"], "the products' complex": ["O 0.315 1.538 -1.195", "Sb 1.016 2.720 0.282", "O 0.564 1.446 1.796", "O 2.898 2.069 0.244", "Sb 1.706 -2.102 0.005", "O 1.537 -0.872 -1.613", "O 0.264 -1.202 1.087", "F 0.075 -3.180 -0.878", "F 3.017 -0.542 0.658", "O -1.841 -1.919 -2.296", "O -2.238 1.604 1.997", "O -1.799 0.046 -0.247", "H 0.820 0.687 -1.301", "H -0.388 1.548 2.033", "H 0.935 -1.268 -2.265", "H 0.521 -0.288 1.375", "H 2.951 1.088 0.386", "H -1.964 -1.167 -1.678", "H -1.151 -2.451 -1.840", "H -2.230 1.024 1.196", "H -2.665 1.075 2.687", "H -1.174 0.687 -0.666", "H -1.167 -0.543 0.235"], "held point 2": ["O 1.660 -1.448 -0.676", "Sb 2.691 -0.265 0.589", "O 2.602 -1.444 2.191", "O 0.994 0.719 1.176", "Sb -1.162 -0.205 1.741", "O 0.022 -1.331 2.937", "O -0.927 -1.481 0.198", "F -2.707 -1.416 2.422", "F -2.246 2.009 -0.827", "O 0.858 0.405 -2.642", "O 0.220 2.400 -0.758", "O -1.867 -0.227 -2.048", "H 0.732 -1.566 -0.337", "H 1.664 -1.508 2.516", "H -0.474 -2.099 3.267", "H -1.326 -1.087 -0.625", "H 0.767 1.432 0.510", "H 0.730 1.181 -2.053", "H 1.198 -0.293 -2.037", "H -0.798 2.309 -0.774", "H 0.418 3.348 -0.763", "H -2.078 0.641 -1.589", "H -0.972 -0.073 -2.419"], "intermediate 3": ["O 1.725 -1.119 -0.691", "Sb 2.758 -0.075 0.693", "O 2.499 -1.344 2.207", "O 1.114 0.969 1.272", "Sb -1.185 -0.089 1.816", "O -0.144 -1.584 2.847", "O -0.789 -1.316 0.259", "F -2.961 -1.120 2.067", "F -2.227 1.224 0.063", "O 0.745 0.575 -2.576", "O -0.019 2.509 -0.691", "O -1.938 -0.203 -2.122", "H 0.808 -1.290 -0.334", "H 1.535 -1.464 2.433", "H -0.165 -1.391 3.799", "H -1.250 -1.032 -0.560", "H 0.279 1.957 -1.446", "H 1.271 0.613 -3.388", "H 1.207 -0.061 -1.970", "H -0.892 2.115 -0.438", "H 0.828 1.620 0.576", "H -2.152 0.432 -1.393", "H -1.047 0.073 -2.426"], "held point 3": ["O 1.703 -0.942 -0.567", "Sb 2.999 -0.182 0.775", "O 2.404 -1.245 2.365", "O 1.938 1.462 1.250", "Sb -1.301 -0.127 1.784", "O -0.318 -1.590 2.895", "O -0.860 -1.316 0.215", "F -3.072 -1.048 2.045", "F -2.367 1.123 0.153", "O 0.714 0.616 -2.524", "O -0.038 2.385 -0.513", "O -1.974 -0.160 -2.145", "H 0.791 -1.111 -0.201", "H 1.424 -1.315 2.505", "H -0.470 -2.490 2.560", "H -1.288 -1.022 -0.621", "H 0.228 1.880 -1.312", "H 1.300 0.741 -3.284", "H 1.198 0.028 -1.883", "H -0.922 2.020 -0.282", "H 1.221 1.707 0.613", "H -2.230 0.443 -1.409", "H -1.083 0.144 -2.418"]}, "run_times": ["search by a learned potential (OrbMol-v2) plus a model of solvation, 3 runs (11 to 23 atoms): 87 to 1,107 s each on 16 vCPUs (AMD EPYC, Intel Xeon).", "convergence of saddles, with the descents to their ends, by B3LYP-D4 in C-PCM water, in PySCF, 9 runs (23 atoms): 314 to 893 s each on 8 vCPUs (AMD EPYC).", "relaxation of the lowest candidates by B3LYP-D4 in C-PCM water, in PySCF, 5 runs (23 atoms): 406 to 512 s each on 8 vCPUs (AMD EPYC).", "vibrations by B3LYP-D4 in C-PCM water, in PySCF, 11 runs (11 to 23 atoms): 110 to 962 s each on 16 vCPUs (AMD EPYC, Intel Xeon).", "def2-TZVPD single points in PySCF, in four functionals in SMD water, and in ωB97M-V also in C-PCM and a vacuum, 20 runs (2 to 23 atoms): 11 to 1,426 s each on 4 vCPUs (AMD EPYC, Intel Xeon).", "relaxation of the lowest candidates by B3LYP-D4 in C-PCM water, in PySCF, 5 runs (2 to 12 atoms): 12 to 185 s each on 4 vCPUs (AMD EPYC).", "vibrations by B3LYP-D4 in C-PCM water, in PySCF, 4 runs (2 to 12 atoms): 7 to 189 s each on 4 vCPUs (AMD EPYC).", "search by a learned potential (OrbMol-v2) plus a model of solvation, 3 runs (2 to 7 atoms): 11 to 86 s each on 4 vCPUs (AMD EPYC)."]}